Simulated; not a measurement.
{"title": "The residual resistivity of V3Si (A15) with vacancies on sites of V, 6.2 for each 100 of all its sites, which is 8% of its V sites", "composition, at.%": {"V": 73.3, "Si": 26.7}, "the perfect crystal": "V3Si (A15), Pm-3n (223)", "series": ["The residual resistivity of V3Si (A15) with vacancies on sites of V", "The residual resistivity of V3Si (A15) with defects, about 6 for each 100 of all the crystal's sites", "The residual resistivity of silicides with vacancies on sites of the other element, about 6 for each 100 of all the crystal's sites"], "method": "The Kubo–Greenwood formula, summed by our own script on the levels and velocities of plane-wave PAW DFT in VASP 6.6.1, in PBEsol, r²SCAN and LDA, all on structures that PBEsol relaxed at 400 eV on 2×2×2 k-points. Each method has one self-consistent run on each cell, on 8 other inequivalent k-points, at 400 eV, with a Gaussian smearing of 0.1 eV and the PBE PAW datasets Si and V_pv. The moments are collinear and began parallel, but were free to turn over, and no other magnetic order was tried. Each spin's resistivity is fitted alone, and the two are combined in parallel, as if no spin flipped. PBEsol comes first, since r²SCAN tends to overestimate metals' moments. Since weak moments are easily lost, each run's charge first settled without spin, and moments of 1.2 μB on each V then had 20 steps of plain mixing, before Pulay's. The atoms' relaxation lacked that care, and may have had smaller moments or none. The perfect crystal was run without spin, though r²SCAN gives it moments in some of our other runs. A periodic cell conducts perfectly by itself, so each one's conductivity, as a mean over directions, was summed with an added scattering rate η of 0.1 to 0.5 eV (a Lorentzian's half width), and fitted to 1/(ρ + aη) + cη. The result is the cells' mean ρ, and the extrapolation is our own. The atoms are at rest, so it leaves out phonons, as well as grain boundaries, surfaces, spin–orbit coupling and localisation beyond the cell.", "structures found by": "Three supercells of different shapes each had 144 V and 48 Si sites. In each, 12 random V atoms were taken out. Each cell was shaken and relaxed on the learned potential PET-MAD, and PBEsol then relaxed its atoms and its cell. The disorder is frozen in, and wasn't annealed. We didn't calculate whether the crystal would hold so much, or would hold it in this form, so a real film may instead have other defects, clusters or a second phase.", "our tests": "We compared about 680 of our results with about 3 defects for each 100 sites, in PBEsol, with the dilute limit by another method and program, which they needn't match exactly. In hosts with ample carriers, about 530 defects with no spin gave a median of 0.99 times that limit, with four fifths between 0.78 and 1.22 times, and all between 0.3 and 2.5. Another 70 weak scatterers, whose limit is under 5 µΩ·cm, gave 0.8 to 2.3 times, and 34 that were run with spin 0.2 to 1.9. In semimetals and other hosts with few carriers, 46 gave 0.1 to 3.3 times. That leaves out the cases that we call unresolved and ten whose guests lay in another place, and no larger amount was compared. The functionals share these errors, so their spread is no bound on them.", "lab check": "This method narrowly passed its lab check on crystals. r²SCAN (or PBEsol, for three with moments) was off by a factor of 1.32 on average, where our limit for passing is 1.35, against the measured residual resistivities of 21 crystals with 2 to 26% of vacancies or solutes. It gave 0.6 to 1.3 times the measured value, but 3.5 times for one nitride whose perfect crystal is unstable. It put in the right order all ten pairs that differ only in amount, and whose measured values differ by over 20%. None had interstitials or exchanged atoms, and none was of NiAl, TiN, Ru, Mo, Rh or Ir.", "doubts": ["Its moments began parallel, and its electrons' spins never flip. Unaligned moments or spin–orbit coupling could raise the value. r²SCAN tends to overestimate metals' moments.", "Some of these results are doubtful; see the notes after them."], "results": {"PBEsol": {"the residual resistivity, in µΩ·cm": 106, "the same from each cell alone, µΩ·cm": [99.2, 109, 111], "the same from η of 0.2 to 0.6 eV, µΩ·cm": 109, "the same for each spin alone, along the starting moments and against them, as a mean over the cells with spin, µΩ·cm": [210, 210], "the same for the perfect crystal, which should give zero, µΩ·cm": 15.0, "states at the Fermi level, per eV and atom": 1.1, "the perfect crystal's states there": 1.9, "mean and largest size of an atom's moment, μB": [0.0, 0.04], "each cell's net moment and the sum of its atoms' moments' sizes, μB": [[0.0, 0.0], [0.0, 0.1], [0.0, 0.0]]}, "r²SCAN": {"the residual resistivity, in µΩ·cm": 116, "the same from each cell alone, µΩ·cm": [108, 118, 121], "the same from η of 0.2 to 0.6 eV, µΩ·cm": 118, "the same for each spin alone, along the starting moments and against them, as a mean over the cells with spin, µΩ·cm": [230, 230], "the same for the perfect crystal, which should give zero, µΩ·cm": 12.3, "states at the Fermi level, per eV and atom": 0.98, "mean and largest size of an atom's moment, μB": [0.05, 1.27], "each cell's net moment and the sum of its atoms' moments' sizes, μB": [[0.8, 12.5], [2.0, 7.5], [2.7, 7.2]]}, "LDA": {"the residual resistivity, in µΩ·cm": 104, "the same from each cell alone, µΩ·cm": [97.0, 106, 109], "the same from η of 0.2 to 0.6 eV, µΩ·cm": 107, "the same for each spin alone, along the starting moments and against them, as a mean over the cells with spin, µΩ·cm": [210, 210], "the same for the perfect crystal, which should give zero, µΩ·cm": 15.4, "states at the Fermi level, per eV and atom": 1.1, "the perfect crystal's states there": 1.9, "mean and largest size of an atom's moment, μB": [0.0, 0.0], "each cell's net moment and the sum of its atoms' moments' sizes, μB": [[0.0, 0.0], [0.0, 0.0], [0.0, 0.0]]}}, "the methods' range, as % of their mean": 11, "the resistivity over the number of defects for each 100 of all the sites, µΩ·cm": {"PBEsol": 17, "r²SCAN": 19, "LDA": 17}, "the relaxed cells, in PBEsol": {"density, g/cm³": 5.68, "the perfect crystal's density, g/cm³": 5.98, "swelling over the perfect crystal with as many sites, % by volume (unsure by 0.5 points or more)": -2.0, "the largest principal strain of any cell against the perfect crystal, at equal volumes, % (unsure by up to 2 points)": 0.7, "rms move of the atoms from their sites, Å": 0.1, "shortest and typical distance from an atom of the first element to the nearest of the second, Å": {"Si–Si": [3.82, 3.92], "Si–V": [2.46, 2.53], "V–V": [2.23, 2.31]}}, "the first cell": {"vectors, Å": [[-0.015, -9.256, -9.193], [-0.002, -9.258, 9.194], [-13.908, -0.013, -0.01]], "atoms, Å": [["Si", -9.27, -13.89, 0.01], ["Si", -6.94, -11.57, 2.35], ["Si", -9.25, -9.37, -4.61], ["Si", -6.92, -7.0, -2.23], ["Si", -9.34, -9.24, -0.03], ["Si", -6.96, -7.01, 2.26], ["Si", -9.22, -9.23, 4.58], ["Si", -7.02, -16.2, -2.26], ["Si", -9.28, -13.77, 4.57], ["Si", -6.97, -2.33, -2.28], ["Si", -9.25, -4.68, -0.03], ["Si", -6.96, -2.33, 2.26], ["Si", -9.31, -4.68, 4.58], ["Si", -6.97, -11.6, -2.37], ["Si", -9.28, -9.24, -9.18], ["Si", -6.97, -6.93, -6.84], ["Si", -4.69, -13.9, 0.0], ["Si", -2.31, -11.62, 2.29], ["Si", -4.65, -9.28, -4.63], ["Si", -2.22, -6.93, -2.34], ["Si", -4.58, -9.21, -0.05], ["Si", -2.24, -6.87, 2.28], ["Si", -4.66, -9.31, 4.68], ["Si", -2.35, -16.2, -2.29], ["Si", -4.64, -13.87, 4.58], ["Si", -2.33, -2.32, -2.29], ["Si", -4.64, -4.68, -0.03], ["Si", -2.32, -2.32, 2.29], ["Si", -4.64, -13.84, -4.6], ["Si", -2.33, -11.57, -2.3], ["Si", -4.68, -18.48, 0.02], ["Si", -2.45, -6.95, -6.88], ["Si", -13.92, -13.83, 0.01], ["Si", -11.61, -11.55, 2.27], ["Si", -0.07, -9.34, -4.59], ["Si", -11.61, -6.96, -2.32], ["Si", -0.02, -9.21, 0.01], ["Si", -11.59, -6.99, 2.32], ["Si", -0.12, -9.18, 4.59], ["Si", -11.54, -6.98, 6.84], ["Si", -13.92, -13.77, 4.6], ["Si", -11.59, -2.32, -2.27], ["Si", -13.89, -4.68, -0.02], ["Si", -11.61, -11.6, -6.87], ["Si", -13.86, -4.68, 4.6], ["Si", -11.62, -11.58, -2.33], ["Si", 0.0, -0.05, 0.01], ["Si", -11.56, -16.19, 2.28], ["V", -8.14, -13.89, 2.32], ["V", -5.82, -13.88, 2.3], ["V", -9.31, -11.6, 1.17], ["V", -9.27, -11.53, 3.42], ["V", -6.97, -12.57, 0.0], ["V", -8.13, -9.28, -2.31], ["V", -5.8, -9.3, -2.33], ["V", -9.28, -6.98, -1.39], ["V", -7.01, -5.78, -4.58], ["V", -7.0, -8.11, -4.56], ["V", -8.04, -9.28, 2.28], ["V", -5.56, -9.26, 2.34], ["V", -9.26, -6.99, 1.09], ["V", -9.27, -6.99, 3.42], ["V", -6.92, -5.9, -0.01], ["V", -6.94, -8.34, 0.02], ["V", -8.12, -9.25, 6.89], ["V", -5.81, -9.28, 6.93], ["V", -9.26, -6.97, 5.74], ["V", -9.31, -16.2, -1.12], ["V", -7.0, -5.8, 4.61], ["V", -6.94, -8.11, 4.56], ["V", -8.13, -4.66, -2.32], ["V", -5.82, -4.65, -2.29], ["V", -9.28, -11.52, 5.73], ["V", -9.28, -2.35, -1.15], ["V", -6.94, -10.39, 4.61], ["V", -6.95, -12.74, 4.61], ["V", -8.09, -4.69, 2.28], ["V", -5.79, -4.67, 2.26], ["V", -9.3, -2.31, 1.14], ["V", -9.29, -11.62, -5.76], ["V", -6.97, -1.15, 0.0], ["V", -6.96, -3.53, -0.02], ["V", -8.13, -13.89, -2.31], ["V", -5.82, -13.87, -2.29], ["V", -9.3, -11.63, -3.46], ["V", -9.32, -11.56, -1.15], ["V", -6.95, -10.43, -4.64], ["V", -6.98, -12.79, -4.64], ["V", -8.14, -9.23, -6.87], ["V", -5.83, -9.24, -6.88], ["V", -9.26, -16.18, 1.26], ["V", -9.26, -6.94, -5.44], ["V", -6.98, -15.0, 0.04], ["V", -6.99, -17.32, 0.04], ["V", -3.46, -13.92, 2.28], ["V", -1.14, -13.89, 2.33], ["V", -4.62, -11.57, 1.14], ["V", -4.63, -11.61, 3.44], ["V", -2.3, -10.39, -0.02], ["V", -2.34, -12.76, 0.0], ["V", -3.48, -9.24, -2.35], ["V", -1.17, -9.24, -2.29], ["V", -4.59, -6.96, -1.28], ["V", -2.28, -5.76, -4.62], ["V", -2.31, -8.1, -4.6], ["V", -1.37, -9.22, 2.29], ["V", -4.6, -6.94, 1.25], ["V", -2.32, -5.81, -0.04], ["V", -2.3, -8.07, -0.05], ["V", -3.5, -9.27, 6.94], ["V", -1.18, -9.26, 6.89], ["V", -4.67, -16.19, -1.3], ["V", -2.24, -5.79, 4.62], ["V", -2.39, -8.07, 4.58], ["V", -3.47, -4.63, -2.31], ["V", -1.13, -4.62, -2.33], ["V", -4.66, -11.62, 5.75], ["V", -4.64, -2.31, -1.14], ["V", -2.37, -10.37, 4.61], ["V", -2.32, -12.72, 4.58], ["V", -3.49, -4.64, 2.28], ["V", -1.14, -4.62, 2.32], ["V", -4.63, -2.34, 1.13], ["V", -4.66, -11.56, -5.76], ["V", -2.32, -1.12, 0.0], ["V", -2.31, -3.51, -0.01], ["V", -3.5, -13.87, -2.27], ["V", -1.16, -13.88, -2.3], ["V", -4.64, -11.56, -3.46], ["V", -4.65, -11.58, -1.14], ["V", -2.35, -10.42, -4.62], ["V", -2.32, -12.78, -4.59], ["V", -3.46, -9.25, -6.91], ["V", -1.18, -9.27, -6.89], ["V", -4.69, -16.18, 1.16], ["V", -4.69, -6.94, -5.58], ["V", -2.4, -15.03, 0.02], ["V", -2.41, -17.34, 0.0], ["V", -12.73, -13.85, 2.32], ["V", -10.5, -13.89, 2.32], ["V", -0.02, -11.53, 1.17], ["V", -0.03, -11.51, 3.44], ["V", -11.64, -10.4, -0.05], ["V", -11.6, -12.76, 0.02], ["V", -12.75, -9.25, -2.33], ["V", -10.46, -9.26, -2.33], ["V", -13.91, -6.95, -3.79], ["V", -13.89, -6.95, -1.27], ["V", -12.82, -9.25, 2.28], ["V", -10.42, -9.25, 2.26], ["V", -13.88, -6.96, 1.14], ["V", -13.91, -6.97, 3.48], ["V", -11.56, -5.84, -0.01], ["V", -11.61, -8.09, 0.01], ["V", -12.78, -9.27, 6.91], ["V", -10.44, -9.26, 6.94], ["V", -13.91, -6.96, 5.93], ["V", -11.6, -5.87, 4.59], ["V", -11.62, -8.33, 4.58], ["V", -12.71, -4.64, -2.35], ["V", -10.46, -4.64, -2.33], ["V", -0.02, -11.48, 5.73], ["V", -13.91, -2.38, -1.16], ["V", -11.6, -12.71, 4.57], ["V", -12.73, -4.68, 2.3], ["V", -10.43, -4.68, 2.27], ["V", -13.9, -2.35, 1.14], ["V", -13.92, -11.6, -5.75], ["V", -11.59, -1.14, 0.06], ["V", -11.59, -3.51, -0.02], ["V", -12.76, -13.89, -2.3], ["V", -10.46, -13.9, -2.3], ["V", -13.92, -11.63, -3.47], ["V", -0.01, -11.51, -1.14], ["V", -11.61, -10.23, -4.62], ["V", -11.61, -12.73, -4.59], ["V", -12.76, -9.26, -6.89], ["V", -10.5, -9.23, -6.89], ["V", -11.57, -15.06, -0.01], ["V", -11.56, -17.34, -0.03]]}, "notes_on_the_results": {"doubts": ["The perfect crystal should give zero, but gives 15 µΩ·cm in PBEsol, 12 µΩ·cm in r²SCAN and 15 µΩ·cm in LDA, as the fit can take low transitions between a crystal's own bands for scattering. This value may be too high by about as much.", "In our other runs this crystal has imaginary harmonic phonons in PBEsol, though those hadn't converged with their meshes, and the perfect supercell's atoms moved little here. "]}, "run_times": ["relaxations with the learned potential PET-MAD, and not DFT, 4 runs (180 to 192 atoms): 17 to 30 s each on 4 vCPUs (Intel Xeon).", "PBEsol test for moments, in VASP, 4 runs (180 to 192 atoms): 2,709 to 4,137 s each on 32 vCPUs (AMD EPYC).", "PBEsol relaxation, in VASP, 4 runs (180 to 192 atoms): 1,529 to 3,422 s each on 32 vCPUs (AMD EPYC, Intel Xeon).", "r²SCAN single point with optical matrix elements, in VASP, 6 runs (180 to 192 atoms): 2,789 to 25,317 s each on 32 vCPUs (AMD EPYC, Intel Xeon).", "PBEsol single point with optical matrix elements, in VASP, 6 runs (180 to 192 atoms): 2,505 to 8,393 s each on 32 vCPUs (AMD EPYC, Intel Xeon).", "LDA single point with optical matrix elements, in VASP, 6 runs (180 to 192 atoms): 3,089 to 6,532 s each on 32 vCPUs (AMD EPYC, Intel Xeon)."]}